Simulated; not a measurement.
{"formula": "Cs2Rb3H5", "space_group": "C2/m", "property": "relaxed structure and formation energy", "method": {"name": "r²SCAN+rVV10", "program": "dft"}, "notes": ["A learned potential took the relaxation's first steps, and DFT finished it. No distortion of lower symmetry was looked for, except any that an order of spins or orbitals brings, so the crystal may be unstable against one.", "The hull is built from a list of measured and predicted phases of these elements, in the same method. Most of those were relaxed by a learned potential and then loosely by DFT, which in a few left the potential's cell as it was.", "The formation energy leaves out zero-point energy, which matters with so much hydrogen.", "A label such as Rb1 counts that element's sites, in the structure's order.", "The formation energy is relative to bcc Cs, bcc Rb and H₂ molecules.", "Our list of phases has no other structure of this formula, so none was compared.", "The gap in r²SCAN+rVV10 is typically 20 to 30% too narrow, by our tests."], "values": {"formation_energy_eV_per_atom": -0.26, "energy_above_hull_meV_per_atom": 27, "cohesive_energy_eV_per_atom": 1.83, "band_gap_eV": 2.99, "gap_is_direct": true, "least_direct_gap_eV": 2.99, "density_g_per_cm3": 3.07, "volume_Å3_per_atom": 28.53, "magnetic_order": "none", "dimensions_of_bonding": 3, "is_polar": false, "nearest_neighbours_Å": {"Rb–H": 2.72, "Cs–H": 3.16}, "neighbours": {"Cs": "7 H (1 at 3.16, 4 at 3.27 and 2 at 3.34 Å)", "Rb1": "6 H (2 at 2.94 and 4 at 3.00 Å) [RbH₆ octahedron]", "Rb2": "5 H at 2.72 to 2.91 Å [distorted RbH₅ trigonal bipyramid]", "H1": "2 Rb at 2.72 Å (180° apart) and 4 Cs at 3.34 Å", "H2": "4 Rb (2 at 2.83, 1 at 2.91 and 1 at 2.94 Å) and 2 Cs at 3.27 Å", "H3": "3 Rb (1 at 2.87 and 2 at 3.00 Å) and 3 Cs (1 at 3.16 and 2 at 3.27 Å)"}, "lowest_mixture_of_other_formulas": [{"formula": "RbH", "space_group": "Fm-3m", "share_of_atoms": 0.6, "formation_energy_eV_per_atom": -0.279, "structure_is_from": "the Materials Project"}, {"formula": "CsH", "space_group": "Pm-3m", "share_of_atoms": 0.4, "formation_energy_eV_per_atom": -0.3, "structure_is_from": "the Materials Project"}], "energy_above_that_mixture_meV_per_atom": 27}, "structure": {"cell": {"a": 15.193, "b": 4.232, "c": 10.94, "beta": 125.78}, "sites": [["Cs", "4i", 0.1761, 0, 0.7713], ["Rb", "2a", 0, 0, 0], ["Rb", "4i", 0.3877, 0, 0.6233], ["H", "2d", 0, 0.5, 0.5], ["H", "4i", 0.2004, 0, 0.3089], ["H", "4i", 0.4059, 0, 0.0871]], "relaxed_in": "r²SCAN+rVV10", "before_relaxation": {"source": "a calculated one from the Alexandria database", "space_group": "C2/m", "cell": {"a": 15.237, "b": 4.319, "c": 10.999, "beta": 125.71}, "sites": [["Cs", "4i", 0.1771, 0, 0.772], ["Rb", "2a", 0, 0, 0], ["Rb", "4i", 0.3877, 0, 0.623], ["H", "2d", 0, 0.5, 0.5], ["H", "4i", 0.1988, 0, 0.309], ["H", "4i", 0.4054, 0, 0.0867]]}}, "notes_on_the_results": {"notes": ["The CsH in the mixture lies 7 meV per atom below a measured form, which is in space group Fm-3m (COD 9008622).", "The relaxed crystal is itself among the listed phases, one from Alexandria.", "No moments survive from a start with parallel spins.", "The band gap is direct, at the zone-boundary point k = (1, 0, −0.5). The conduction bands are as low at the zone-boundary point k = (0, 0, 0.5), to within 0.01 eV. Here k is in the reciprocal axes of the conventional cell."], "on_the_method": {"known_error": "On compounds with a large volume per atom in our tests, it missed measured formation enthalpies by 0.06 eV per atom and volumes by 1.7% on average. Its competing phases and elements may have used any of our builds. Put on one zero, their energies agreed within 0.13 meV per atom in nine of ten, but about one magnetic run in fifty ended in another state."}}, "run_times": {"relaxation_and_ground_state": ["The learned potential PET-MAD, first guess at the structure, which DFT may not use (10 atoms): 11 s on 4 vCPUs (AMD EPYC).", "r²SCAN+rVV10 single point (10 atoms, 36 k-points, spin-polarised): 12 s on 4 vCPUs (Intel Xeon).", "r²SCAN+rVV10 single point (10 atoms, 144 k-points): 5 s on 16 vCPUs (Intel Xeon).", "r²SCAN+rVV10 relaxation (10 atoms, 36 k-points, 5 steps): 7 s on 16 vCPUs (Intel Xeon).", "r²SCAN+rVV10 single point with band energies (10 atoms, 40 k-points, bands at 88 k-points): 6 s on 16 vCPUs (Intel Xeon).", "r²SCAN+rVV10 single point with band energies, 2 runs (10 atoms, 40 k-points): 9 s (bands at 6 k-points) and 14 s (bands at 33 k-points) on 4 vCPUs (Intel Xeon).", "Together these used 7.9 vCPU-minutes."]}}